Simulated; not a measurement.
{"formula": "Sr2MgAl", "space_group": "P4/mmm", "property": "relaxed structure and formation energy", "method": {"name": "r²SCAN", "program": "dft", "known_error": "On alloys and other crystals with few anions or none in our tests, it missed measured formation enthalpies by 0.05 eV per atom and volumes by 1.5% on average. Its competing phases and elements may have used any of our builds. Put on one zero, their energies agreed within 0.13 meV per atom in nine of ten, but about one magnetic run in fifty ended in another state."}, "notes": ["A learned potential took the relaxation's first steps, and DFT finished it. No distortion of lower symmetry was looked for, except any that an order of spins or orbitals brings, so the crystal may be unstable against one.", "The hull is built from a list of measured and predicted phases of these elements, in the same method. Most of those were relaxed by a learned potential and then loosely by DFT, which in a few left the potential's cell as it was.", "The states at the Fermi level are averaged over about 0.1 eV.", "The formation energy is relative to fcc Sr (ferromagnetic in r²SCAN, unlike the real metal; the moments lower that metal by about 8 meV per Sr atom), hcp Mg and fcc Al."], "values": {"formation_energy_eV_per_atom": -0.086, "energy_above_hull_meV_per_atom": 87, "cohesive_energy_eV_per_atom": 2.31, "band_gap_eV": 0.0, "states_at_fermi_level_per_eV_per_atom": 0.7, "unenhanced_sommerfeld_coefficient_mJ_per_K2_per_mol_of_atoms": 1.65, "density_g_per_cm3": 2.79, "volume_Å3_per_atom": 33.68, "magnetic_order": "none", "dimensions_of_bonding": 3, "is_polar": false, "nearest_neighbours_Å": {"Sr–Al": 3.43, "Sr–Mg": 3.62}, "neighbours": {"Sr": "4 Al at 3.43 Å, 4 Mg at 3.62 Å and 5 Sr (1 at 3.84 and 4 at 4.02 Å)", "Mg": "8 Sr at 3.62 Å", "Al": "8 Sr at 3.43 Å [cube]"}, "lowest_mixture_of_other_formulas": [{"formula": "Sr8Al7", "space_group": "P2_13", "share_of_atoms": 0.536, "formation_energy_eV_per_atom": -0.244, "structure_is_from": "the Materials Project"}, {"formula": "SrMg2", "space_group": "P6_3/mmc", "share_of_atoms": 0.375, "formation_energy_eV_per_atom": -0.111, "structure_is_from": "the Materials Project"}, {"formula": "Sr", "share_of_atoms": 0.089}], "energy_above_that_mixture_meV_per_atom": 87}, "structure": {"cell": {"a": 4.023, "c": 8.325}, "sites": [["Sr", "2g", 0, 0, 0.2691], ["Mg", "1c", 0.5, 0.5, 0], ["Al", "1d", 0.5, 0.5, 0.5]], "relaxed_in": "r²SCAN", "before_relaxation": {"source": "a calculated one from the Alexandria database", "space_group": "P4/mmm", "cell": {"a": 4.035, "c": 8.239}, "sites": [["Sr", "2g", 0, 0, 0.2696], ["Mg", "1c", 0.5, 0.5, 0], ["Al", "1d", 0.5, 0.5, 0.5]]}}, "notes_on_the_results": {"notes": ["Another structure of this formula, one built by analogy with a form of Sr₂MgTl, in space group Fm-3m, lies 5 meV per atom below the crystal. That structure has a formation energy of −0.091 eV per atom and 33.0 Å³ per atom, and is listed with 4 atoms in its primitive cell. On its own mesh of k-points, that structure's gap is zero in r²SCAN.", "No lower state came from starting with parallel or opposed spins."]}, "run_times": {"relaxation_and_ground_state": ["The learned potential PET-MAD, first guess at the structure, which DFT may not use (4 atoms): 12 s on 4 vCPUs (AMD EPYC).", "r²SCAN single point, 10 runs: from 10 s (4 atoms, 64 k-points, spin-polarised) to 39 s (8 atoms, 144 k-points, spin-polarised, light settings) on 4 vCPUs (Intel Xeon), summing to 3.4 min.", "r²SCAN relaxation (4 atoms, 294 k-points, 4 steps): 13 s on 4 vCPUs (Intel Xeon).", "r²SCAN relaxation (4 atoms, 1,568 k-points, 4 steps): 51 s on 16 vCPUs (Intel Xeon).", "r²SCAN single point with band energies (4 atoms, 384 k-points, bands at 160 k-points): 11 s on 4 vCPUs (Intel Xeon).", "Together these used 29 vCPU-minutes."]}}